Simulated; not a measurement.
{"material": "HfGa₃ on AlN(0001)", "family": "contacts to nitride semiconductors", "design": {"semiconductor": "AlN", "face": "(0001)", "contact": "HfGa3"}, "name": "HfGa₃ on AlN(0001)", "semiconductor": "AlN", "semiconductor_face": "(0001)", "contact": "HfGa3", "contact_structure": "relaxed from COD 1522705", "contact_space_group": "I4/mmm", "spin": "none, so any magnetic order is left out", "terminating_element": null, "segregated_element": null, "method": "Periodic cells of alternating semiconductor and contact, each with two interfaces and its own orientation of the contact, which takes the strain. The learned potential PET-MAD chose each cell's endings and arrangement. Our DFT code then relaxed all but the semiconductor's middle in r²SCAN (PAW, 480 eV). A barrier joins r²SCAN's Fermi level to the bulk's HSE06 band edges through the electrostatic potential in that middle, with spin–orbit coupling in the valence edge. It is the named face's, and the interface energy is the mean of that face's and the opposite one's. The interface energy is against the bulk semiconductor and the strained contact, whose strain energy is the learned potential's, at the chemical potentials given, which are in the middle of any range that is left free, and against the pure element for any added atoms. That with no reservoir has each cell at the potentials that favour it least, of those that the two crystals allow. A relaxation has settled once its forces are under 0.12 eV/Å and the next step promises under 0.03 eV, or once they are under 0.35 eV/Å and two steps have gained under 0.03 eV.", "check_against_measurements": {"summary": "This method failed its comparison with measurements on such contacts. Against published electron barriers of 13 contacts on GaN and AlN, it was 1.16 eV off (root mean square), though studies of n-type and p-type layers differ by more than that among themselves. Within one study, the difference between two contacts was 1.00 eV off, which is worse than the 0.42 eV of predicting none. AlGaN₂, BN, most compounds and interface energies are unchecked. That comparison came before the search was made to favour stoichiometric faces, and a rerun of most of its cases was still worse than predicting none. The calculated gaps of GaN and AlN are 3.15 and 5.61 eV, against a measured 3.43 (Liu et al., MRS Proceedings) and 6.02 (Physical Review B 82, 075208, 2010). So these values are this method's, and aren't known to be a real contact's.", "properties": {}}, "notes": ["on this polar face the barrier is rough, as the potential's slope in the semiconductor's middle is followed in a straight line to the face", "every interface is clean and at 0 K; the search lets the outer 3 to 4 Å of each crystal mix, which for a reactive metal can take up most or all of the contact, as that may be only 11 Å thick", "the search is short and can miss the lowest arrangement, and the barriers have no image lowering or band bending", "the k-mesh is shifted to leave out the zone's centre, so states at a band's very edge aren't sampled; a negative barrier means that the Fermi level lies in the band, and its size is rough", "VASP supplied the band edges' small steps from the k-mesh to the true extrema, and the spin–orbit shift", "in choosing the cells, any more or less N than a stoichiometric face has was priced at whichever end of the semiconductor's range of chemical potentials favours it least", "the search could add or remove outer atoms, so the element that meets the contact needn't be the one that usually ends this face"], "electron_barrier_eV": 2.46, "hole_barrier_eV": 3.14, "hse06_band_gap_eV": 5.61, "interface_energy_J_per_m2": 1.69, "interface_energy_with_no_reservoir_J_per_m2": 2.14, "values_are": "means over the cells", "cells_without_a_result": 0, "barrier_standard_error_eV": 0.26, "barrier_standard_error_is": "from these cells' scatter", "chemical_potentials_against_the_elements_eV": {"Al": -1.63, "N": -1.63, "Hf": -0.82, "Ga": -0.28}, "cells": [{"contact_face": "(001)", "contact_strains_percent": [2.5, -1.4], "area_angstrom2": 75.2, "formula": "Al81Ga44Hf15N81", "electron_barrier_eV": 2.72, "hole_barrier_eV": 2.88, "interface_energy_J_per_m2": 1.76, "rough_electron_barrier_at_the_opposite_face_eV": 2.37, "k_mesh": [6, 2, 1], "largest_force_eV_per_angstrom": 0.052, "relaxation_settled": true, "thickest_mixed_layer_angstrom": 0.0, "contact_atoms": 59, "contact_atoms_over_3.6_angstrom_from_the_semiconductors": 40, "structure_from_the_learned_potential": {"lattice_angstrom": [[0.0, 5.38, 0.0], [-13.977, -2.69, 0.0], [6.454, 2.927, 36.359]], "species": ["Ga", "Ga", "Ga", "Ga", "Ga", "Ga", "Ga", "Ga", "Ga", "Ga", "Hf", "Hf", "Hf", "Hf", "Hf", "Ga", "Ga", "Ga", "Ga", "N", "N", "N", "N", "N", "N", "N", "N", "N", "Al", "Al", "Al", "Al", "Al", "Al", "Al", "Al", "Al", "N", "N", "N", "N", "N", "N", "N", "N", "N", "Al", "Al", "Al", "Al", "Al", "Al", "Al", "Al", "Al", "N", "N", "N", "N", "N", "N", "N", "N", "N", "Al", "Al", "Al", "Al", "Al", "Al", "Al", "Al", "Al", "N", "N", "N", "N", "N", "N", "N", "N", "N", "Al", "Al", "Al", "Al", "Al", "Al", "Al", "Al", "Al", "N", "N", "N", "N", "N", "N", "N", "N", "N", "Al", "Al", "Al", "Al", "Al", "Al", "Al", "Al", "Al", "N", "N", "N", "N", "N", "N", "N", "N", "N", "Al", "Al", "Al", "Al", "Al", "Al", "Al", "Al", "Al", "N", "N", "N", "N", "N", "N", "N", "N", "N", "Al", "Al", "Al", "Al", "Al", "Al", "Al", "Al", "Al", "N", "N", "N", "N", "N", "N", "N", "N", "N", "Al", "Al", "Al", "Al", "Al", "Al", "Al", "Al", "Al", "N", "N", "N", "N", "N", "N", "N", "N", "N", "Al", "Al", "Al", "Al", "Al", "Al", "Al", "Al", "Al", "Ga", "Ga", "Ga", "Ga", "Ga", "Ga", "Ga", "Ga", "Ga", "Ga", "Ga", "Hf", "Ga", "Hf", "Hf", "Ga", "Hf", "Hf", "Ga", "Ga", "Ga", "Ga", "Ga", "Ga", "Ga", "Ga", "Ga", "Ga", "Ga", "Ga", "Hf", "Hf", "Hf", "Hf", "Hf", "Ga", "Ga", "Ga", "Ga", "Ga"], "cartesian_positions_angstrom": [[-1.96, 4.056, -14.753], [-10.471, -1.32, -14.752], [-1.964, 1.35, -14.751], [-10.466, 1.348, -14.751], [-7.706, -1.333, -14.593], [-4.733, 4.043, -14.588], [-4.737, 1.355, -14.583], [-7.694, 1.354, -14.586], [-13.213, -1.328, -14.527], [-13.2, 1.362, -14.524], [-6.215, -0.004, -12.536], [-9.37, 0.001, -12.455], [-3.058, 0.001, -12.456], [-1.254, 2.696, -12.377], [-11.174, 2.7, -12.372], [-8.253, 2.694, -12.26], [-4.172, 2.695, -12.253], [-0.25, 0.007, -12.159], [-12.173, 0.013, -12.148], [-6.211, 0.0, -10.418], [-9.333, -0.004, -10.319], [-3.089, -0.004, -10.32], [-7.774, 2.684, -10.281], [-4.65, 2.685, -10.28], [-1.507, 2.683, -10.268], [-10.916, 2.684, -10.265], [-13.957, 2.694, -10.149], [-12.44, 0.004, -10.145], [-6.212, 1.799, -9.726], [-7.761, -0.901, -9.712], [-4.662, 4.48, -9.712], [-3.093, 1.792, -9.675], [-9.33, 1.792, -9.676], [-1.545, 4.48, -9.634], [-10.877, -0.9, -9.63], [-13.96, -0.908, -9.571], [-12.44, 1.782, -9.569], [-6.212, 1.786, -7.831], [-7.757, -0.889, -7.825], [-4.666, -0.889, -7.825], [-3.104, 1.792, -7.794], [-9.319, 1.791, -7.794], [-1.565, 4.477, -7.76], [-10.859, -0.903, -7.758], [-0.006, 1.792, -7.711], [-12.418, 1.792, -7.71], [-4.666, 2.691, -7.201], [-7.759, 2.692, -7.201], [-6.212, 0.004, -7.191], [-3.118, 0.001, -7.173], [-9.306, 0.0, -7.172], [-10.859, 2.687, -7.142], [-1.564, 2.688, -7.143], [-12.416, -0.007, -7.133], [-0.008, 5.372, -7.133], [-12.419, -0.006, -5.256], [-9.309, 0.0, -5.284], [-10.863, 2.689, -5.262], [-6.212, 0.001, -5.297], [-7.76, 2.691, -5.302], [-3.114, 0.0, -5.284], [-4.663, 2.691, -5.303], [-0.005, -0.006, -5.256], [-1.561, 2.689, -5.263], [-0.002, 1.791, -4.667], [-10.863, -0.897, -4.668], [-12.422, 1.791, -4.667], [-7.761, -0.899, -4.679], [-9.31, 1.793, -4.674], [-4.662, 4.481, -4.68], [-6.212, 1.794, -4.683], [-1.561, 4.483, -4.668], [-3.114, 1.793, -4.675], [0.0, 1.793, -2.781], [-10.871, -0.897, -2.781], [-12.424, 1.793, -2.781], [-7.765, -0.897, -2.781], [-9.318, 1.793, -2.781], [-4.659, 4.483, -2.781], [-6.212, 1.793, -2.781], [-1.553, 4.483, -2.781], [-3.106, 1.793, -2.781], [-12.424, 0.0, -2.193], [-9.318, 0.0, -2.193], [-10.871, 2.69, -2.193], [-6.212, 0.0, -2.193], [-7.765, 2.69, -2.193], [-3.106, 0.0, -2.193], [-4.659, 2.69, -2.193], [0.0, 0.0, -2.193], [-1.553, 2.69, -2.193], [-12.424, 0.0, -0.294], [-9.318, 0.0, -0.294], [-10.871, 2.69, -0.294], [-6.212, 0.0, -0.294], [-7.765, 2.69, -0.294], [-3.106, 0.0, -0.294], [-4.659, 2.69, -0.294], [0.0, 0.0, -0.294], [-1.553, 2.69, -0.294], [0.0, 1.793, 0.294], [-10.871, -0.897, 0.294], [-12.424, 1.793, 0.294], [-7.765, -0.897, 0.294], [-9.318, 1.793, 0.294], [-4.659, 4.483, 0.294], [-6.212, 1.793, 0.294], [-1.553, 4.483, 0.294], [-3.106, 1.793, 0.294], [0.0, 1.793, 2.193], [-10.871, -0.897, 2.193], [-12.424, 1.793, 2.193], [-7.765, -0.897, 2.193], [-9.318, 1.793, 2.193], [-4.659, 4.483, 2.193], [-6.212, 1.793, 2.193], [-1.553, 4.483, 2.193], [-3.106, 1.793, 2.193], [-12.424, 0.0, 2.781], [-9.318, 0.0, 2.781], [-10.871, 2.69, 2.781], [-6.212, 0.0, 2.781], [-7.765, 2.69, 2.781], [-3.106, 0.0, 2.781], [-4.659, 2.69, 2.781], [0.0, 0.0, 2.781], [-1.553, 2.69, 2.781], [-12.425, 0.0, 4.689], [-9.317, -0.0, 4.689], [-10.871, 2.69, 4.689], [-6.211, 0.001, 4.688], [-7.765, 2.69, 4.688], [-3.105, 0.0, 4.69], [-4.66, 2.69, 4.69], [-0.0, 0.001, 4.689], [-1.553, 2.69, 4.689], [-0.001, 1.794, 5.266], [-10.871, -0.895, 5.262], [-12.425, 1.794, 5.262], [-7.763, -0.896, 5.263], [-9.318, 1.794, 5.261], [-4.658, 4.484, 5.263], [-6.214, 1.793, 5.264], [-1.552, 4.483, 5.265], [-3.106, 1.794, 5.264], [-9.318, 1.795, 7.174], [-10.87, -0.894, 7.175], [-12.425, 1.794, 7.175], [-4.655, 4.485, 7.176], [-3.107, 1.796, 7.178], [-1.547, 4.482, 7.18], [-7.76, -0.894, 7.178], [-6.218, 1.794, 7.178], [-0.002, 1.796, 7.182], [-10.872, 2.691, 7.734], [-3.1, 0.001, 7.74], [-4.664, 2.69, 7.739], [-9.315, 0.001, 7.739], [-12.423, 0.002, 7.743], [-13.973, -2.686, 7.746], [-7.77, 2.694, 7.744], [-6.207, 0.001, 7.746], [-1.556, 2.691, 7.75], [-10.876, 2.684, 9.646], [-3.087, -0.006, 9.651], [-4.678, 2.684, 9.651], [-9.312, -0.002, 9.656], [-12.421, -0.002, 9.664], [-13.965, -2.688, 9.67], [-7.785, 2.692, 9.666], [-6.192, -0.002, 9.67], [-1.569, 2.687, 9.678], [-9.334, 1.789, 10.246], [-12.416, 1.791, 10.251], [-4.636, 4.468, 10.25], [-1.541, 4.484, 10.256], [-3.13, 1.775, 10.256], [-6.23, 1.794, 10.25], [-10.864, -0.919, 10.252], [-7.756, -0.899, 10.268], [-13.978, -0.9, 10.273], [-9.585, -1.125, 12.796], [-12.358, -1.116, 12.807], [-3.871, 1.566, 12.821], [-1.085, 1.602, 12.829], [-4.021, 4.259, 12.824], [-6.838, -1.073, 12.822], [-9.517, 1.583, 12.851], [-12.366, 1.591, 12.86], [-6.692, 1.618, 12.839], [-1.198, 4.308, 12.863], [-10.951, 2.931, 14.859], [-10.951, 0.245, 15.074], [-2.552, 0.25, 14.884], [-2.551, 2.942, 15.079], [-5.349, 0.253, 15.059], [-5.354, 2.942, 14.86], [-8.162, 2.94, 15.076], [-13.735, -2.444, 15.115], [-8.154, 0.252, 14.915], [-13.738, 0.249, 14.925], [-3.954, 1.617, 17.27], [-1.156, 4.262, 17.299], [-9.567, 1.602, 17.273], [-6.744, -1.112, 17.241], [-12.343, -1.088, 17.303], [-3.94, 4.304, 17.273], [-1.163, 1.588, 17.304], [-9.559, -1.084, 17.281], [-6.752, 1.581, 17.24], [-12.341, 1.589, 17.299], [-8.112, 0.251, 19.477], [-5.39, 2.942, 19.478], [-13.739, 0.248, 19.618], [-10.978, 2.939, 19.546], [-2.524, 0.251, 19.545], [-5.343, 0.252, 19.45], [-2.569, 2.94, 19.523], [-10.934, 0.25, 19.542], [-8.16, 2.941, 19.439], [-13.739, -2.441, 19.437]]}, "structure_relaxed_in_r2scan": {"lattice_angstrom": [[0.0, 5.38, 0.0], [-13.977, -2.69, 0.0], [6.435, 2.924, 36.424]], "species": ["Ga", "Ga", "Ga", "Ga", "Ga", "Ga", "Ga", "Ga", "Ga", "Ga", "Hf", "Hf", "Hf", "Hf", "Hf", "Ga", "Ga", "Ga", "Ga", "N", "N", "N", "N", "N", "N", "N", "N", "N", "Al", "Al", "Al", "Al", "Al", "Al", "Al", "Al", "Al", "N", "N", "N", "N", "N", "N", "N", "N", "N", "Al", "Al", "Al", "Al", "Al", "Al", "Al", "Al", "Al", "N", "N", "N", "N", "N", "N", "N", "N", "N", "Al", "Al", "Al", "Al", "Al", "Al", "Al", "Al", "Al", "N", "N", "N", "N", "N", "N", "N", "N", "N", "Al", "Al", "Al", "Al", "Al", "Al", "Al", "Al", "Al", "N", "N", "N", "N", "N", "N", "N", "N", "N", "Al", "Al", "Al", "Al", "Al", "Al", "Al", "Al", "Al", "N", "N", "N", "N", "N", "N", "N", "N", "N", "Al", "Al", "Al", "Al", "Al", "Al", "Al", "Al", "Al", "N", "N", "N", "N", "N", "N", "N", "N", "N", "Al", "Al", "Al", "Al", "Al", "Al", "Al", "Al", "Al", "N", "N", "N", "N", "N", "N", "N", "N", "N", "Al", "Al", "Al", "Al", "Al", "Al", "Al", "Al", "Al", "N", "N", "N", "N", "N", "N", "N", "N", "N", "Al", "Al", "Al", "Al", "Al", "Al", "Al", "Al", "Al", "Ga", "Ga", "Ga", "Ga", "Ga", "Ga", "Ga", "Ga", "Ga", "Ga", "Ga", "Hf", "Ga", "Hf", "Hf", "Ga", "Hf", "Hf", "Ga", "Ga", "Ga", "Ga", "Ga", "Ga", "Ga", "Ga", "Ga", "Ga", "Ga", "Ga", "Hf", "Hf", "Hf", "Hf", "Hf", "Ga", "Ga", "Ga", "Ga", "Ga"], "cartesian_positions_angstrom": [[-1.973, 4.035, -14.709], [-10.456, -1.336, -14.714], [-1.958, 1.335, -14.704], [-10.46, 1.342, -14.708], [-7.672, -1.373, -14.6], [-4.755, 4.005, -14.593], [-4.753, 1.369, -14.572], [-7.678, 1.368, -14.576], [-13.194, -1.342, -14.594], [-13.206, 1.35, -14.592], [-6.214, -0.016, -12.603], [-9.386, 0.006, -12.368], [-3.037, 0.005, -12.366], [-1.267, 2.691, -12.308], [-11.159, 2.708, -12.31], [-8.222, 2.705, -12.254], [-4.203, 2.69, -12.252], [-0.204, 0.006, -12.184], [-12.222, 0.021, -12.188], [-6.212, 0.003, -10.424], [-9.326, -0.0, -10.277], [-3.098, -0.003, -10.275], [-7.77, 2.689, -10.231], [-4.654, 2.687, -10.23], [-1.509, 2.687, -10.229], [-10.915, 2.689, -10.231], [-13.958, 2.699, -10.114], [-12.443, 0.009, -10.115], [-6.212, 1.79, -9.74], [-7.743, -0.898, -9.719], [-4.682, 4.48, -9.718], [-3.098, 1.802, -9.678], [-9.326, 1.805, -9.678], [-1.54, 4.487, -9.637], [-10.883, -0.891, -9.638], [-13.954, -0.906, -9.573], [-12.445, 1.785, -9.574], [-6.212, 1.782, -7.812], [-7.754, -0.887, -7.806], [-4.67, -0.887, -7.806], [-3.102, 1.791, -7.774], [-9.322, 1.792, -7.775], [-1.566, 4.478, -7.742], [-10.858, -0.901, -7.743], [-0.006, 1.796, -7.692], [-12.417, 1.796, -7.692], [-4.667, 2.691, -7.21], [-7.757, 2.691, -7.21], [-6.212, 0.006, -7.188], [-3.121, 0.001, -7.178], [-9.303, 0.002, -7.178], [-10.859, 2.69, -7.146], [-1.565, 2.689, -7.146], [-12.414, -0.004, -7.14], [-0.009, 5.375, -7.14], [-12.418, -0.005, -5.25], [-9.308, 0.001, -5.277], [-10.862, 2.69, -5.255], [-6.212, 0.002, -5.285], [-7.76, 2.693, -5.296], [-3.115, 0.001, -5.277], [-4.664, 2.693, -5.296], [-0.006, -0.005, -5.25], [-1.562, 2.69, -5.255], [-0.002, 1.792, -4.675], [-10.862, -0.895, -4.674], [-12.421, 1.792, -4.675], [-7.76, -0.898, -4.685], [-9.308, 1.794, -4.682], [-4.663, 4.482, -4.685], [-6.212, 1.796, -4.69], [-1.562, 4.484, -4.674], [-3.116, 1.794, -4.682], [0.0, 1.793, -2.781], [-10.871, -0.897, -2.781], [-12.424, 1.793, -2.781], [-7.765, -0.897, -2.781], [-9.318, 1.793, -2.781], [-4.659, 4.483, -2.781], [-6.212, 1.793, -2.781], [-1.553, 4.483, -2.781], [-3.106, 1.793, -2.781], [-12.424, 0.0, -2.193], [-9.318, 0.0, -2.193], [-10.871, 2.69, -2.193], [-6.212, 0.0, -2.193], [-7.765, 2.69, -2.193], [-3.106, 0.0, -2.193], [-4.659, 2.69, -2.193], [0.0, 0.0, -2.193], [-1.553, 2.69, -2.193], [-12.424, 0.0, -0.294], [-9.318, 0.0, -0.294], [-10.871, 2.69, -0.294], [-6.212, 0.0, -0.294], [-7.765, 2.69, -0.294], [-3.106, 0.0, -0.294], [-4.659, 2.69, -0.294], [0.0, 0.0, -0.294], [-1.553, 2.69, -0.294], [0.0, 1.793, 0.294], [-10.871, -0.897, 0.294], [-12.424, 1.793, 0.294], [-7.765, -0.897, 0.294], [-9.318, 1.793, 0.294], [-4.659, 4.483, 0.294], [-6.212, 1.793, 0.294], [-1.553, 4.483, 0.294], [-3.106, 1.793, 0.294], [0.0, 1.793, 2.193], [-10.871, -0.897, 2.193], [-12.424, 1.793, 2.193], [-7.765, -0.897, 2.193], [-9.318, 1.793, 2.193], [-4.659, 4.483, 2.193], [-6.212, 1.793, 2.193], [-1.553, 4.483, 2.193], [-3.106, 1.793, 2.193], [-12.424, 0.0, 2.781], [-9.318, 0.0, 2.781], [-10.871, 2.69, 2.781], [-6.212, 0.0, 2.781], [-7.765, 2.69, 2.781], [-3.106, 0.0, 2.781], [-4.659, 2.69, 2.781], [0.0, 0.0, 2.781], [-1.553, 2.69, 2.781], [-12.423, 0.0, 4.681], [-9.316, 0.0, 4.68], [-10.871, 2.691, 4.68], [-6.21, 0.001, 4.678], [-7.764, 2.692, 4.678], [-3.102, 0.001, 4.68], [-4.658, 2.69, 4.68], [0.002, 0.002, 4.681], [-1.55, 2.69, 4.68], [0.001, 1.795, 5.276], [-10.87, -0.895, 5.272], [-12.423, 1.793, 5.272], [-7.761, -0.895, 5.27], [-9.317, 1.795, 5.268], [-4.657, 4.485, 5.268], [-6.213, 1.794, 5.269], [-1.549, 4.483, 5.272], [-3.104, 1.795, 5.27], [-9.317, 1.795, 7.163], [-10.868, -0.894, 7.173], [-12.421, 1.79, 7.171], [-4.653, 4.487, 7.166], [-3.105, 1.798, 7.17], [-1.544, 4.481, 7.171], [-7.756, -0.894, 7.17], [-6.217, 1.794, 7.167], [0.001, 1.798, 7.182], [-10.869, 2.689, 7.756], [-3.096, 0.002, 7.753], [-4.665, 2.692, 7.752], [-9.309, 0.003, 7.756], [-12.419, -0.0, 7.773], [-13.97, -2.689, 7.763], [-7.769, 2.693, 7.76], [-6.202, 0.003, 7.765], [-1.556, 2.692, 7.774], [-10.872, 2.684, 9.649], [-3.083, -0.001, 9.646], [-4.682, 2.688, 9.645], [-9.298, 0.003, 9.655], [-12.415, -0.006, 9.689], [-13.963, -2.69, 9.663], [-7.781, 2.694, 9.663], [-6.186, 0.001, 9.673], [-1.569, 2.689, 9.69], [-9.329, 1.793, 10.274], [-12.413, 1.798, 10.282], [-4.625, 4.47, 10.268], [-1.539, 4.493, 10.279], [-3.142, 1.778, 10.272], [-6.229, 1.798, 10.276], [-10.842, -0.922, 10.276], [-7.747, -0.901, 10.279], [-13.982, -0.91, 10.289], [-9.61, -1.136, 12.752], [-12.38, -1.143, 12.82], [-3.889, 1.572, 12.79], [-1.076, 1.562, 12.843], [-4.036, 4.263, 12.801], [-6.861, -1.113, 12.837], [-9.537, 1.567, 12.856], [-12.383, 1.574, 12.866], [-6.722, 1.59, 12.84], [-1.194, 4.281, 12.864], [-10.97, 2.93, 14.89], [-10.974, 0.246, 15.094], [-2.574, 0.244, 14.887], [-2.558, 2.938, 15.089], [-5.366, 0.248, 15.082], [-5.363, 2.935, 14.883], [-8.184, 2.92, 15.102], [-13.758, -2.474, 15.143], [-8.178, 0.232, 14.934], [-13.754, 0.222, 14.996], [-3.973, 1.606, 17.324], [-1.189, 4.253, 17.359], [-9.575, 1.586, 17.34], [-6.763, -1.123, 17.3], [-12.348, -1.099, 17.359], [-3.962, 4.288, 17.323], [-1.201, 1.574, 17.344], [-9.571, -1.099, 17.333], [-6.772, 1.566, 17.305], [-12.338, 1.579, 17.356], [-8.127, 0.233, 19.563], [-5.407, 2.933, 19.562], [-13.755, 0.246, 19.722], [-10.996, 2.923, 19.622], [-2.54, 0.239, 19.616], [-5.336, 0.243, 19.484], [-2.594, 2.929, 19.572], [-10.94, 0.236, 19.597], [-8.198, 2.923, 19.485], [-13.755, -2.446, 19.447]]}}, {"contact_face": "(110)", "contact_strains_percent": [3.3, -1.4], "area_angstrom2": 25.1, "formula": "Al26Ga14Hf6N27", "electron_barrier_eV": 2.2, "hole_barrier_eV": 3.4, "interface_energy_J_per_m2": 1.61, "rough_electron_barrier_at_the_opposite_face_eV": 2.1, "k_mesh": [6, 6, 1], "largest_force_eV_per_angstrom": 0.076, "relaxation_settled": true, "thickest_mixed_layer_angstrom": 0.0, "contact_atoms": 20, "contact_atoms_over_3.6_angstrom_from_the_semiconductors": 14, "structure_from_the_learned_potential": {"lattice_angstrom": [[0.0, 5.38, 0.0], [-4.659, -2.69, 0.0], [-0.87, -0.475, 36.401]], "species": ["Ga", "Hf", "Ga", "Ga", "Hf", "N", "N", "N", "Al", "Al", "Al", "N", "N", "N", "Al", "Al", "Al", "N", "N", "N", "Al", "Al", "Al", "N", "N", "N", "Al", "Al", "Al", "N", "N", "N", "Al", "Al", "Al", "N", "N", "N", "Al", "Al", "Al", "N", "N", "N", "Al", "Al", "Al", "N", "N", "N", "Al", "Al", "Al", "N", "N", "N", "Al", "Al", "Hf", "Ga", "Ga", "Hf", "Ga", "Ga", "Ga", "Ga", "Hf", "Ga", "Ga", "Ga", "Hf", "Ga", "Ga"], "cartesian_positions_angstrom": [[-1.619, 0.756, -14.51], [-3.99, -0.522, -14.526], [-1.646, 3.495, -13.281], [-3.971, 2.168, -13.282], [-1.58, 0.879, -11.715], [-0.095, 0.054, -10.318], [-1.55, 2.578, -10.318], [-3.014, 0.051, -10.319], [-4.572, -0.849, -9.655], [-1.554, 4.377, -9.655], [-3.196, 1.843, -9.657], [-4.64, -0.887, -7.786], [-3.125, 1.802, -7.789], [-1.553, 4.46, -7.788], [-0.01, 0.004, -7.162], [-1.554, 2.678, -7.163], [-3.097, 0.004, -7.162], [-3.103, 0.001, -5.284], [-0.004, 0.001, -5.285], [-1.554, 2.685, -5.285], [0.001, 1.793, -4.67], [-1.553, 4.48, -4.67], [-3.108, 1.793, -4.67], [0.0, 1.793, -2.781], [-1.553, 4.483, -2.781], [-3.106, 1.793, -2.781], [-3.106, 0.0, -2.193], [0.0, 0.0, -2.193], [-1.553, 2.69, -2.193], [-3.106, 0.0, -0.294], [0.0, 0.0, -0.294], [-1.553, 2.69, -0.294], [0.0, 1.793, 0.294], [-1.553, 4.483, 0.294], [-3.106, 1.793, 0.294], [0.0, 1.793, 2.193], [-1.553, 4.483, 2.193], [-3.106, 1.793, 2.193], [-3.106, 0.0, 2.781], [0.0, 0.0, 2.781], [-1.553, 2.69, 2.781], [-3.103, 0.002, 4.691], [0.0, -0.002, 4.695], [-1.555, 2.691, 4.696], [0.003, 1.795, 5.251], [-1.554, 4.484, 5.262], [-3.106, 1.792, 5.262], [-4.651, -0.892, 7.162], [-3.106, 1.791, 7.19], [-1.556, -0.895, 7.191], [-1.54, 2.682, 7.723], [-0.001, 0.016, 7.723], [-3.114, -0.003, 7.742], [-1.554, 2.681, 9.645], [-0.009, 0.004, 9.645], [-3.08, 0.016, 9.707], [-1.544, 4.462, 10.247], [-3.119, 1.814, 10.246], [-4.652, -0.89, 10.733], [-0.194, 4.357, 12.565], [-2.54, 3.047, 12.565], [-2.517, 0.351, 13.646], [-0.189, 1.688, 13.58], [-0.188, 4.381, 15.135], [-2.52, 3.031, 15.134], [-2.516, 0.329, 16.369], [-0.196, 1.688, 16.398], [-2.518, 3.034, 17.805], [-0.19, 4.372, 17.806], [-0.176, 1.671, 19.142], [-2.519, 0.346, 19.103], [-0.188, 4.374, 20.458], [-2.521, 3.023, 20.458]]}, "structure_relaxed_in_r2scan": {"lattice_angstrom": [[0.0, 5.38, 0.0], [-4.659, -2.69, 0.0], [-0.919, -0.504, 36.366]], "species": ["Ga", "Hf", "Ga", "Ga", "Hf", "N", "N", "N", "Al", "Al", "Al", "N", "N", "N", "Al", "Al", "Al", "N", "N", "N", "Al", "Al", "Al", "N", "N", "N", "Al", "Al", "Al", "N", "N", "N", "Al", "Al", "Al", "N", "N", "N", "Al", "Al", "Al", "N", "N", "N", "Al", "Al", "Al", "N", "N", "N", "Al", "Al", "Al", "N", "N", "N", "Al", "Al", "Hf", "Ga", "Ga", "Hf", "Ga", "Ga", "Ga", "Ga", "Hf", "Ga", "Ga", "Ga", "Hf", "Ga", "Ga"], "cartesian_positions_angstrom": [[-1.634, 0.782, -14.515], [-3.99, -0.525, -14.418], [-1.636, 3.516, -13.217], [-3.954, 2.169, -13.23], [-1.576, 0.875, -11.757], [-0.092, 0.057, -10.254], [-1.55, 2.579, -10.252], [-3.017, 0.053, -10.278], [-4.577, -0.849, -9.649], [-1.554, 4.385, -9.654], [-3.189, 1.841, -9.652], [-4.638, -0.885, -7.751], [-3.126, 1.8, -7.755], [-1.556, 4.463, -7.756], [-0.011, 0.005, -7.172], [-1.554, 2.678, -7.172], [-3.096, 0.006, -7.164], [-3.102, 0.002, -5.266], [-0.004, 0.001, -5.271], [-1.553, 2.686, -5.271], [0.001, 1.794, -4.681], [-1.553, 4.481, -4.68], [-3.107, 1.795, -4.681], [0.0, 1.793, -2.781], [-1.553, 4.483, -2.781], [-3.106, 1.793, -2.781], [-3.106, 0.0, -2.193], [0.0, 0.0, -2.193], [-1.553, 2.69, -2.193], [-3.106, 0.0, -0.294], [0.0, 0.0, -0.294], [-1.553, 2.69, -0.294], [0.0, 1.793, 0.294], [-1.553, 4.483, 0.294], [-3.106, 1.793, 0.294], [0.0, 1.793, 2.193], [-1.553, 4.483, 2.193], [-3.106, 1.793, 2.193], [-3.106, 0.0, 2.781], [0.0, 0.0, 2.781], [-1.553, 2.69, 2.781], [-3.101, 0.002, 4.675], [0.001, -0.0, 4.682], [-1.553, 2.691, 4.683], [0.007, 1.797, 5.265], [-1.554, 4.486, 5.276], [-3.105, 1.791, 5.276], [-4.644, -0.89, 7.157], [-3.104, 1.79, 7.181], [-1.555, -0.893, 7.181], [-1.536, 2.681, 7.748], [0.001, 0.017, 7.752], [-3.108, -0.001, 7.784], [-1.547, 2.676, 9.63], [-0.01, 0.007, 9.638], [-3.066, 0.024, 9.716], [-1.529, 4.447, 10.288], [-3.117, 1.834, 10.292], [-4.64, -0.888, 10.757], [-0.226, 4.297, 12.579], [-2.607, 3.059, 12.565], [-2.535, 0.354, 13.649], [-0.206, 1.674, 13.65], [-0.23, 4.366, 15.151], [-2.564, 3.022, 15.151], [-2.558, 0.31, 16.381], [-0.24, 1.67, 16.442], [-2.558, 3.011, 17.843], [-0.235, 4.354, 17.834], [-0.225, 1.644, 19.191], [-2.567, 0.32, 19.107], [-0.231, 4.352, 20.504], [-2.56, 3.001, 20.509]]}}], "notes_on_the_results": {"notes": ["the search could add or remove atoms at the chemical potentials given, as if from a reservoir, and the interface energy includes what that gained; had the two crystals been their only source, with pure elements left over, the same cells would give 2.14 J/m², or less if those elements reacted in turn"]}, "run_times": ["structure search with the learned potential PET-MAD, 3 runs (73 to 221 atoms): 352 to 911 s each on 16 vCPUs (AMD EPYC, Intel Xeon).", "r²SCAN relaxation in our DFT code, 2 runs (73 to 221 atoms): 101 to 762 s each on 16 vCPUs (AMD EPYC).", "r²SCAN single point in our DFT code (221 atoms): 1,311 s on 16 vCPUs (Intel Xeon).", "r²SCAN single point in our DFT code (73 atoms): 57 s on 16 vCPUs (AMD EPYC)."]}